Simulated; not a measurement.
{"formula": "TiAu", "space_group": "P4/mmm", "property": "magnetic ordering temperature, exchange couplings and magnons", "method": {"name": "r²SCAN linear response, with a classical Monte Carlo", "program": "The DFT code and UppASD 6.0.2"}, "notes": ["The spins are turned slightly, with all the electrons free to relax, and the energy is mapped on E = −Σ J e·e over pairs of unit vectors, so a positive J favours parallel spins.", "The Curie–Weiss temperature is much rougher than an ordering temperature, and can have the wrong sign where couplings compete.", "A coupling's neighbours are the number of such pairs that an atom of its first site has, on average.", "The values leave out spin–orbit coupling.", "The remaining notes are on the crystal's structure and ground state.", "r²SCAN can give a metal moments that are too large, or that the real one lacks, and can choose the wrong order."], "caution": "Some of these results are doubtful; see the notes after them.", "structure": {"cell": {"a": 2.93, "c": 3.938}, "sites": [["Ti", "1a", 0, 0, 0], ["Au", "1d", 0.5, 0.5, 0.5]], "relaxed_in": "r²SCAN", "starting_structure": "a calculated one from the Materials Project"}, "values": {"neel_temperature_K": 192, "mean_field_temperature_K": 319, "curie_weiss_temperature_K": 260, "model_keeps_the_order": true, "magnon_bandwidth_meV": 380, "fastest_magnon_speed_km_per_s": 14, "slowest_magnon_speed_km_per_s": 11, "mean_spins_with_what_they_induce_μB": {"Ti": 1.06}, "chief_couplings": [{"pair": "Ti–Ti", "distance_Å": 2.93, "neighbours": 4, "spins": "parallel", "J_meV": 21.9}, {"pair": "Ti–Ti", "distance_Å": 3.94, "neighbours": 2, "spins": "opposed", "J_meV": 2.5}, {"pair": "Ti–Ti", "distance_Å": 4.14, "neighbours": 4, "spins": "parallel", "J_meV": -2.7}, {"pair": "Ti–Ti", "distance_Å": 4.91, "neighbours": 8, "spins": "opposed", "J_meV": -4.1}, {"pair": "Ti–Ti", "distance_Å": 5.72, "neighbours": 8, "spins": "opposed", "J_meV": 2.3}, {"pair": "Ti–Ti", "distance_Å": 5.86, "neighbours": 4, "spins": "parallel", "J_meV": -2.7}, {"pair": "Ti–Ti", "distance_Å": 6.55, "neighbours": 8, "spins": "parallel", "J_meV": 1.7}, {"pair": "Ti–Ti", "distance_Å": 7.88, "neighbours": 2, "spins": "parallel", "J_meV": -2.2}]}, "measured": ["Measured on TiAu (Pmma): Néel temperature 36 K (give or take 2, by neutron diffraction, on a polycrystal)."], "ground_state": {"method": "r²SCAN", "program": "dft", "energy_above_hull_meV_per_atom": 47, "magnetic_order": "antiferromagnetic"}, "notes_on_the_results": {"notes": ["In this calculation it is a metal.", "All of one atom's couplings add up to: Ti +82.6 meV. In such a sum each counts as positive where it favours this order. The model fades them out between 12 and 24 Å, and each sum is of the faded ones, though the chief couplings are given whole. In the model, parallel spins lie 7.7 meV per spin above this order, with the structure held.", "In the model this order is stable against every small turn, so no spiral, canting or other order lies lower.", "Moments this small change their size as they turn, which the model leaves out, so the temperatures may be wrong by a factor of two or more. Couplings that oppose this order cancel 50% of those that favour it. The Monte Carlo's figure is sensitive to errors in that share.", "The magnons are from linear spin-wave theory without anisotropy. The higher magnons would be broadened by the electrons' spin flips. The model holds these small moments at a fixed size, so its magnons may be far off.", "The response is on a k-mesh of 2,023 points, with a smearing of 0.1 eV.", "A metal's distant couplings converge slowly. In our test on 142 metals of up to 16 atoms, by the force theorem, a k-mesh 1.5 times as fine, with the couplings faded out by 36 Å, changed the mean-field temperature by a median 1%. It changed those stiffnesses and magnon speeds that we would give as values by a median 3%, and one in ten by over 14%, and it reversed the order's stability against small turns in 9 of the metals.", "The remaining notes are on the crystal's structure and ground state.", "The crystal's relaxation began in space group Pm-3m with 2 atoms in the primitive cell, and didn't keep that symmetry.", "The crystal lies 47 meV per atom above another structure of this formula, one from the Materials Project in space group Pmma.", "Against the structure on which the magnetic orders were first compared, the lowest one's relaxation strains the crystal by up to 19.0%."]}, "run_times": {"this_property": ["r²SCAN single point (4 atoms, 200 k-points, spin-polarised, light settings): 3 s on 4 vCPUs (AMD EPYC).", "r²SCAN single point with exchange couplings (4 atoms, 2,023 k-points, spin-polarised): 9.2 min on 8 vCPUs (Intel Xeon).", "UppASD, classical Heisenberg Monte Carlo temperature scan with the model's ground state and spin waves (2 spins and 1,728 couplings per cell, supercells of some thousands of spins): 7.8 min on 4 vCPUs (AMD EPYC).", "Together these used 1.8 vCPU-hours."]}}